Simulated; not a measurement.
{"formula": "MnHfF6", "space_group": "C2/m", "property": "band gap", "method": {"name": "HSE06, without phonons or spin–orbit coupling, but for the values that name the coupling", "program": "dft"}, "notes": ["The least direct gap is taken within one spin.", "Excitations within a partly filled d shell can absorb light far below this gap.", "That is with the moments along c, and is only an estimate, since a magnet's band edges may be other states in the two methods.", "Coordinates of k are in the reciprocal axes of the conventional cell.", "The remaining notes are on the crystal's structure and ground state.", "r²SCAN+U+rVV10 can choose the wrong magnetic order, or give one to a crystal that really has none."], "caution": "The crystal's structure or ground state is in some doubt; see the notes after the results.", "structure": {"cell": {"a": 5.224, "b": 8.192, "c": 5.22, "beta": 101.99}, "sites": [["Mn", "2a", 0, 0, 0], ["Hf", "2d", 0, 0.5, 0.5], ["F", "4i", 0.25, 0, 0.7418], ["F", "8j", 0.2319, 0.3424, 0.7375]], "relaxed_in": "r²SCAN+U+rVV10 (U = 1.7 eV on Mn)", "starting_structure": "a calculated one from the Alexandria database"}, "values": {"band_gap_eV": 5.87, "gap_type": "indirect", "valence_top_at": "zone-boundary point k = (0, 0, 0.5)", "conduction_bottom_at": "Γ", "least_direct_gap_eV": 6.3, "least_direct_gap_at": "Γ", "band_gap_with_spin_orbit_eV": 5.87, "sizes_of_the_largest_moments_within_atomic_spheres_μB": {"Mn": 4.24}}, "ground_state": {"method": "r²SCAN+U+rVV10", "program": "dft", "energy_above_hull_meV_per_atom": 86, "band_gap_eV": 4.57, "band_gap_with_spin_orbit_eV": 4.57, "magnetic_order": "ferromagnetic", "kind_of_order_is_decided_in_this_method": false}, "notes_on_the_results": {"notes": ["Both edges belong to the majority spin.", "Spin–orbit coupling doesn't change the gap in r²SCAN+U+rVV10 on this structure, and so is taken not to change HSE06's.", "The remaining notes are on the crystal's structure and ground state.", "Another structure of this formula, one from the Materials Project in space group Fm-3m, lies 50 meV per atom below the crystal.", "The magnetic order is undecided, since the lowest states are too close to rank with confidence.", "The gap depends on the order: in r²SCAN+U+rVV10 and on the same k-points, another state, with opposed spins and no net moment, has a gap that is 0.38 eV wider."], "on_the_method": {"known_error": "We have no test on such salts of divalent manganese, and in our tests on ten ionic halides without moments, to which it gave 4 to 6 eV, HSE06 was 1.1 to 2.6 eV narrower than the measured band gap."}}, "run_times": {"this_property": ["HSE06 single point with band energies (8 atoms, 63 k-points, bands at 7 k-points, spin-polarised): 20 s on 16 vCPUs (AMD EPYC)."]}}